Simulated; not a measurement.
{"formula": "Be(H2PO2)2", "space_group": "P4_12_12", "property": "surface energy and band edges", "of": {"face": "(0 0 1)", "termination": "H, with P at 0.56 Å beneath it as cut"}, "method": {"name": "r²SCAN+rVV10 on a slab, with HSE06 for the band edges that are marked so", "program": "dft", "known_error": "In our tests on ten faces, ionisation energies were on average 0.4 eV off in HSE06 and 0.8 in r²SCAN, and up to 1.1 and 1.7 too low (MgO), and seven faces' affinities 0.3 and 0.4 eV off on average, and up to 0.9 and 1.2; the surface energy is untested."}, "notes": ["Layers, chains or molecules can stay where the learned potential left them, with forces under the limit, so the outer atoms' moves are unsure.", "The cut breaks 8.0 H–P (1.40 Å) bonds per nm², for the two new faces together.", "The slab is bare and stoichiometric. A learned potential (PET-OMat) chose its cut and starting positions, from which r²SCAN+rVV10 relaxed it, with its middle held. A reconstruction may have been missed.", "The remaining notes are on the crystal's structure and ground state.", "The gap in r²SCAN+rVV10 is typically 20 to 30% too narrow, by our tests."], "caution": "Some of these results are doubtful; see the notes after them.", "values": {"surface_energy_J_per_m2": 0.2, "ionisation_energy_eV": 6.54, "electron_affinity_eV": 0.11, "ionisation_energy_hse06_eV": 7.2, "electron_affinity_hse06_eV": -0.32, "tensile_surface_stress_averaged_over_directions_N_per_m": -0.2, "outer_atoms_move_out_from_slab_middle_A": {"H": -0.59}}, "structure": {"cell": {"a": 4.998, "c": 19.024}, "sites": [["Be", "4a", 0.01, 0.01, 0], ["H", "8b", 0.0075, 0.1623, 0.1851], ["H", "8b", 0.018, 0.4378, 0.3543], ["P", "8b", 0.0036, 0.4411, 0.1752], ["O", "8b", 0.0565, 0.2197, 0.9362], ["O", "8b", 0.0617, 0.7113, 0.9715]], "relaxed_in": "r²SCAN+rVV10", "starting_structure": "a measured one from the Crystallography Open Database", "slab": {"atoms": 88, "thickness_A": 38.0, "surface_cell": {"a": 5.0, "b": 5.0, "gamma": 90.0}}}, "ground_state": {"method": "r²SCAN+rVV10", "program": "dft", "energy_above_hull_meV_per_atom": 32, "magnetic_order": "none"}, "notes_on_the_results": {"notes": ["Relaxing forms new H–P bonds of 1.41 Å in place of severed ones.", "It moves H atoms by up to 2.5 Å, so the values are of a face that has rearranged, and may no longer end as it was cut.", "The gap is wider than any in our tests, so the band edges may be off by more than in those.", "Another cut of this face gives 0.17 J/m².", "The remaining notes are on the crystal's structure and ground state.", "Its volume ends 6% smaller than in the measured structure from which it began. The calculation leaves out thermal and zero-point expansion."]}, "run_times": {"this_property": ["The learned potential PET-OMat, first guess at the structure, which DFT may not use (44 atoms): 17 s on 4 vCPUs (AMD EPYC).", "The learned potential PET-OMat, screening and relaxations of candidate slabs, 4 runs: from 16 s (at most 128 atoms) to 37 min (at most 200 atoms, 9 faces) on 16 vCPUs (AMD EPYC), summing to 53 min.", "r²SCAN+rVV10 relaxation in a fixed cell, 6 runs (cell with vacuum): from 19 s (44 atoms, 16 k-points, 7 steps) to 2.4 min (264 atoms, 4 k-points, 8 steps) on 16 vCPUs (AMD EPYC), summing to 6.5 min.", "r²SCAN+rVV10 single point, 10 runs: from 7 s (44 atoms, 9 k-points, cell with vacuum) to 98 s (264 atoms, 5 k-points, cell with vacuum) on 16 vCPUs (AMD EPYC), summing to 4.9 min.", "r²SCAN+rVV10 single point (44 atoms, 35 k-points): 32 s on 4 vCPUs (AMD EPYC).", "r²SCAN+rVV10 single point with band energies, 3 runs (cell with vacuum): from 58 s (88 atoms, 25 k-points, bands at 28 k-points) to 4.9 min (264 atoms, 5 k-points, bands at 13 k-points) on 16 vCPUs (AMD EPYC), summing to 7.0 min.", "r²SCAN+rVV10 single point with band energies, 2 runs (44 atoms, bands at 1 k-point): 13 s (16 k-points) and 15 s (18 k-points) on 4 vCPUs (AMD EPYC).", "HSE06 single point (44 atoms, 16 k-points): 24 s on 16 vCPUs (AMD EPYC).", "HSE06 single point, 3 runs (cell with vacuum): from 27 s (44 atoms, 9 k-points) to 4.3 min (176 atoms, 3 k-points) on 16 vCPUs (AMD EPYC), summing to 5.2 min.", "Together these used 21 vCPU-hours.", "These runs were for 3 cuts of its faces together."]}}